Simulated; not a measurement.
{"material": "monolayer BiOBr on HfN(100)", "family": "contacts to monolayer semiconductors", "design": {"channel": "BiOBr", "contact": "HfN", "face": null}, "system": "monolayer BiOBr on HfN(100)", "channel": "BiOBr", "contact": "HfN", "contact_structure": "rock salt", "contact_face": "(100)", "method": "One unstrained sheet on a slab of the contact, relaxed in r²SCAN+rVV10 by our DFT code, with 0.1 eV of Gaussian smearing, from a structure that the learned potential PET-MAD had chosen and relaxed. The Fermi level and the electrostatic potential are from r²SCAN+rVV10 single points in our DFT code. The work of separation is from r²SCAN+rVV10 single points on the whole and its two parts, in our DFT code. The free sheet's HSE06 band edges, from our DFT code, with spin–orbit shifts from HSE06 runs with and without the coupling in our DFT code, are placed by the electrostatic potential at the sheet's innermost atoms. The values are the cells' weighted mean. The check against measurements used spin–orbit shifts from r²SCAN+rVV10 in VASP, and wasn't repeated with the shifts that are used here.", "check_against_measurements": {"summary": "Against published spectra of 18 monolayers on clean conductors (such as those of Bruix et al.), hole barriers were 0.20 eV off (root mean square, and 0.64 at worst), and the change from one channel to another 0.13 eV off, while three monolayer transistors' electron barriers (Xing et al. and Liu et al.) were 0.16 to 0.63 eV under the calculated ones. The change from one contact to another is much less sure: in those spectra it was 0.23 eV off, no better than predicting no change (0.20), and in devices, mostly of thicker flakes that were calculated as one sheet, it was 0.34 eV off against 0.42, a gain that rests on one laboratory's series, with only 5 of 14 large calculated changes measured at half their size or more. One more measured contact gave no result, as its relaxation didn't settle. A later comparison, with one spectrum each of MoSSe, WSSe, PtTe₂, phosphorene, arsenene and PbI₂ (such as that of Sakano et al.), was worse: their hole barriers were 0.38 eV off (0.73 for phosphorene), and a change of channel 0.41 eV, against 0.73 for predicting none. Beyond those, only the dichalcogenides of Mo and W, PtSe₂, InSe and GaSe were compared. The other properties, the metallic compounds and most of the other contacts weren't.", "properties": {"electron barrier": {"bar": "missed, with an error of 0.23 eV in a change of contact in spectra, against 0.20 for predicting no change, though it met the bar in devices and, over all the spectra, for a change of channel", "least_change_taken_as_resolved": "0.45 eV"}, "hole barrier": {"bar": "missed, with an error of 0.23 eV in a change of contact in spectra, against 0.20 for predicting no change, though it met the bar in devices and, over all the spectra, for a change of channel", "least_change_taken_as_resolved": "0.45 eV"}}, "failed": {"a barrier's change between two contacts, against spectra": "an error in a change of 0.23 eV, against a bar of 0.40 and 0.20 for predicting no change, though it beat that against devices"}}, "limits": "This is an ideal, clean and static contact to an undoped sheet, unlike a metal that is evaporated straight onto one. The free sheet's edges are moved rigidly, which leaves out the contact's screening of the gap and the mixing of their states. Barriers read from transistors can be far lower. Only pure Fe, Co and Ni have spin, and no charge density wave is looked for, though a contact's free top layer can relax into one. The sheet can shift one thin slab's work function by up to about 0.3 eV.", "caution": "Some of these results are doubtful; see the notes after them.", "definitions": "The electron barrier is the sheet's conduction edge less the Fermi level, and the hole barrier the Fermi level less its valence edge. The spacing is between the two facing planes of atoms. The work of separation parts the two without letting either relax.", "free_sheet": {"structure": "matlockite type", "lattice_A": [3.898, 3.898], "ionisation_energy_eV": 7.879, "electron_affinity_eV": 4.886}, "values": {"electron_barrier_eV": -0.99, "hole_barrier_eV": 3.984, "work_function_of_slab_underside_eV": 2.303, "vacuum_level_change_on_adding_sheet_eV": 1.699, "rigid_work_of_separation_J_per_m2": 1.002, "spacing_between_outer_planes_A": 2.874}, "cells": [{"contact_thickness": "4 planes", "contact_strains": [-0.0346, -0.0346], "area_A2": 75.99, "weight": 0.5, "values": {"electron_barrier_eV": -0.988, "hole_barrier_eV": 3.981, "work_function_of_slab_underside_eV": 2.319, "vacuum_level_change_on_adding_sheet_eV": 1.696, "rigid_work_of_separation_J_per_m2": 1.048, "spacing_between_outer_planes_A": 2.845}, "largest_force_eV_per_A": 0.026, "structure_from_learned_potential": {"cell_A": [[3.898, 7.797, 0.0], [-7.797, 3.898, 0.0], [0.0, 0.0, 29.809]], "symbols": ["Bi", "Br", "Bi", "O", "O", "Br", "Bi", "Br", "Bi", "O", "O", "Br", "Bi", "Br", "Bi", "O", "O", "Br", "Bi", "Br", "Bi", "O", "O", "Br", "Bi", "Br", "Bi", "O", "O", "Br", "Hf", "Hf", "Hf", "Hf", "Hf", "Hf", "Hf", "Hf", "N", "N", "N", "N", "N", "N", "N", "N", "Hf", "Hf", "Hf", "Hf", "Hf", "Hf", "Hf", "Hf", "N", "N", "N", "N", "N", "N", "N", "N", "Hf", "Hf", "Hf", "Hf", "Hf", "Hf", "Hf", "Hf", "N", "N", "N", "N", "N", "N", "N", "N", "Hf", "Hf", "Hf", "Hf", "Hf", "Hf", "Hf", "Hf", "N", "N", "N", "N", "N", "N", "N", "N"], "positions_A": [[-8.78, 11.701, 21.235], [-6.83, 13.638, 22.808], [-6.83, 13.642, 18.75], [-8.774, 13.657, 19.946], [-6.821, 11.695, 19.944], [-8.781, 11.698, 17.104], [-8.78, 15.602, 21.223], [-6.827, 17.55, 22.808], [-6.83, 17.555, 18.75], [-8.775, 17.557, 19.933], [-6.83, 15.597, 19.924], [-8.726, 15.754, 16.91], [-4.884, 7.802, 21.222], [-2.925, 9.746, 22.808], [-2.922, 9.75, 18.748], [-4.879, 9.751, 19.922], [-2.94, 7.805, 19.944], [-5.033, 7.85, 16.901], [-4.877, 11.701, 21.22], [-2.931, 13.648, 22.806], [-2.93, 13.65, 18.725], [-4.883, 13.64, 19.93], [-2.92, 11.694, 19.93], [-4.719, 11.654, 16.907], [-4.881, 15.596, 21.222], [-2.938, 17.548, 22.807], [-2.939, 17.548, 18.75], [-4.885, 17.538, 19.946], [-2.94, 15.602, 19.93], [-4.925, 15.445, 16.91], [0.978, 6.83, 13.893], [1.97, 3.891, 13.97], [-2.925, 8.762, 13.893], [-1.94, 5.844, 13.894], [-0.967, 2.944, 13.969], [-0.019, 0.006, 13.97], [-4.879, 4.852, 13.97], [-3.905, 1.951, 13.893], [0.977, 1.949, 14.074], [-5.863, 2.907, 14.011], [-2.921, 3.898, 13.994], [-1.963, 0.992, 14.012], [-4.871, 9.746, 13.992], [-3.88, 6.804, 14.009], [-0.972, 7.796, 13.972], [0.02, 4.889, 14.01], [-1.949, 0.975, 11.649], [2.924, 5.848, 11.649], [-5.848, 2.924, 11.649], [-0.975, 7.797, 11.649], [0.0, 4.873, 11.649], [0.975, 1.949, 11.649], [-3.898, 6.822, 11.649], [-2.924, 3.898, 11.649], [1.949, 3.898, 11.759], [-4.873, 4.873, 11.759], [-1.949, 5.848, 11.759], [-0.975, 2.924, 11.759], [0.0, 0.0, 11.759], [-2.924, 8.772, 11.759], [-3.898, 1.949, 11.759], [0.975, 6.822, 11.759], [-0.975, 2.924, 9.439], [0.0, 0.0, 9.439], [-4.873, 4.873, 9.439], [-3.898, 1.949, 9.439], [0.975, 6.822, 9.439], [1.949, 3.898, 9.439], [-2.924, 8.772, 9.439], [-1.949, 5.848, 9.439], [2.924, 5.848, 9.357], [-3.898, 6.822, 9.357], [-0.975, 7.797, 9.357], [0.0, 4.873, 9.357], [0.975, 1.949, 9.357], [-5.848, 2.924, 9.357], [-2.924, 3.898, 9.357], [-1.949, 0.975, 9.357], [0.0, 4.873, 7.215], [0.975, 1.949, 7.215], [-3.898, 6.822, 7.215], [-2.924, 3.898, 7.215], [-1.949, 0.975, 7.215], [2.924, 5.848, 7.215], [-5.848, 2.924, 7.215], [-0.975, 7.797, 7.215], [0.0, 0.0, 7.0], [-2.924, 8.772, 7.0], [-3.898, 1.949, 7.0], [0.975, 6.822, 7.0], [-5.848, 7.797, 7.0], [-4.873, 4.873, 7.0], [-1.949, 5.848, 7.0], [-0.975, 2.924, 7.0]]}, "structure_after_dft": {"cell_A": [[3.898, 7.797, 0.0], [-7.797, 3.898, 0.0], [0.0, 0.0, 29.809]], "symbols": ["Bi", "Br", "Bi", "O", "O", "Br", "Bi", "Br", "Bi", "O", "O", "Br", "Bi", "Br", "Bi", "O", "O", "Br", "Bi", "Br", "Bi", "O", "O", "Br", "Bi", "Br", "Bi", "O", "O", "Br", "Hf", "Hf", "Hf", "Hf", "Hf", "Hf", "Hf", "Hf", "N", "N", "N", "N", "N", "N", "N", "N", "Hf", "Hf", "Hf", "Hf", "Hf", "Hf", "Hf", "Hf", "N", "N", "N", "N", "N", "N", "N", "N", "Hf", "Hf", "Hf", "Hf", "Hf", "Hf", "Hf", "Hf", "N", "N", "N", "N", "N", "N", "N", "N", "Hf", "Hf", "Hf", "Hf", "Hf", "Hf", "Hf", "Hf", "N", "N", "N", "N", "N", "N", "N", "N"], "positions_A": [[-8.776, 11.704, 21.138], [-6.827, 13.645, 22.703], [-6.826, 13.638, 18.658], [-8.774, 13.659, 19.851], [-6.82, 11.701, 19.851], [-8.777, 11.707, 16.96], [-8.771, 15.608, 21.129], [-6.829, 17.558, 22.703], [-6.828, 17.567, 18.658], [-8.779, 17.566, 19.849], [-6.827, 15.602, 19.83], [-8.728, 15.742, 16.83], [-4.884, 7.81, 21.129], [-2.921, 9.754, 22.703], [-2.913, 9.756, 18.658], [-4.878, 9.754, 19.83], [-2.935, 7.808, 19.852], [-5.017, 7.852, 16.83], [-4.872, 11.698, 21.129], [-2.93, 13.651, 22.701], [-2.928, 13.653, 18.65], [-4.875, 13.638, 19.849], [-2.914, 11.706, 19.85], [-4.738, 11.655, 16.83], [-4.883, 15.596, 21.129], [-2.936, 17.55, 22.703], [-2.944, 17.55, 18.658], [-4.88, 17.545, 19.851], [-2.944, 15.599, 19.849], [-4.925, 15.463, 16.83], [0.977, 6.831, 13.981], [1.965, 3.896, 14.045], [-2.926, 8.763, 13.981], [-1.94, 5.845, 13.981], [-0.972, 2.94, 14.045], [-0.016, 0.003, 14.046], [-4.876, 4.857, 14.046], [-3.907, 1.951, 13.981], [0.974, 1.95, 14.078], [-5.862, 2.91, 14.012], [-2.924, 3.898, 14.002], [-1.964, 0.989, 14.011], [-4.873, 9.746, 14.001], [-3.884, 6.808, 14.012], [-0.974, 7.797, 13.942], [0.014, 4.888, 14.011], [-1.949, 0.975, 11.697], [2.924, 5.848, 11.697], [-5.848, 2.924, 11.697], [-0.975, 7.797, 11.697], [0.0, 4.873, 11.697], [0.975, 1.949, 11.697], [-3.898, 6.822, 11.697], [-2.924, 3.898, 11.697], [1.949, 3.898, 11.824], [-4.873, 4.873, 11.824], [-1.949, 5.848, 11.824], [-0.975, 2.924, 11.824], [0.0, 0.0, 11.824], [-2.924, 8.772, 11.824], [-3.898, 1.949, 11.824], [0.975, 6.822, 11.824], [-0.975, 2.924, 9.496], [0.0, 0.0, 9.496], [-4.873, 4.873, 9.496], [-3.898, 1.949, 9.496], [0.975, 6.822, 9.496], [1.949, 3.898, 9.496], [-2.924, 8.772, 9.496], [-1.949, 5.848, 9.496], [2.924, 5.848, 9.428], [-3.898, 6.822, 9.428], [-0.975, 7.797, 9.428], [0.0, 4.873, 9.428], [0.975, 1.949, 9.428], [-5.848, 2.924, 9.428], [-2.924, 3.898, 9.428], [-1.949, 0.975, 9.428], [0.0, 4.873, 7.287], [0.975, 1.949, 7.287], [-3.898, 6.822, 7.287], [-2.924, 3.898, 7.287], [-1.949, 0.975, 7.287], [2.924, 5.848, 7.287], [-5.848, 2.924, 7.287], [-0.975, 7.797, 7.287], [0.0, 0.0, 7.09], [-2.924, 8.772, 7.09], [-3.898, 1.949, 7.09], [0.975, 6.822, 7.09], [-5.848, 7.797, 7.09], [-4.873, 4.873, 7.09], [-1.949, 5.848, 7.09], [-0.975, 2.924, 7.09]]}}, {"contact_thickness": "5 planes", "contact_strains": [-0.0346, -0.0346], "area_A2": 75.99, "weight": 0.5, "values": {"electron_barrier_eV": -0.993, "hole_barrier_eV": 3.987, "work_function_of_slab_underside_eV": 2.287, "vacuum_level_change_on_adding_sheet_eV": 1.702, "rigid_work_of_separation_J_per_m2": 0.957, "spacing_between_outer_planes_A": 2.902}, "largest_force_eV_per_A": 0.021, "structure_from_learned_potential": {"cell_A": [[3.898, 7.797, 0.0], [-7.797, 3.898, 0.0], [0.0, 0.0, 32.135]], "symbols": ["Bi", "Br", "Bi", "O", "O", "Br", "Bi", "Br", "Bi", "O", "O", "Br", "Bi", "Br", "Bi", "O", "O", "Br", "Bi", "Br", "Bi", "O", "O", "Br", "Bi", "Br", "Bi", "O", "O", "Br", "Hf", "Hf", "Hf", "Hf", "Hf", "Hf", "Hf", "Hf", "N", "N", "N", "N", "N", "N", "N", "N", "Hf", "Hf", "Hf", "Hf", "Hf", "Hf", "Hf", "Hf", "N", "N", "N", "N", "N", "N", "N", "N", "Hf", "Hf", "Hf", "Hf", "Hf", "Hf", "Hf", "Hf", "N", "N", "N", "N", "N", "N", "N", "N", "Hf", "Hf", "Hf", "Hf", "Hf", "Hf", "Hf", "Hf", "N", "N", "N", "N", "N", "N", "N", "N", "Hf", "Hf", "Hf", "Hf", "Hf", "Hf", "Hf", "Hf", "N", "N", "N", "N", "N", "N", "N", "N"], "positions_A": [[-8.748, 11.717, 23.56], [-6.798, 13.657, 25.135], [-6.796, 13.659, 21.077], [-8.741, 13.676, 22.276], [-6.786, 11.709, 22.275], [-8.736, 11.723, 19.44], [-8.749, 15.619, 23.55], [-6.793, 17.567, 25.135], [-6.799, 17.571, 21.076], [-8.743, 17.574, 22.26], [-6.797, 15.615, 22.251], [-8.703, 15.774, 19.244], [-4.851, 7.818, 23.55], [-2.892, 9.761, 25.135], [-2.891, 9.769, 21.076], [-4.847, 9.766, 22.25], [-2.908, 7.822, 22.273], [-5.008, 7.862, 19.237], [-4.846, 11.718, 23.55], [-2.898, 13.664, 25.134], [-2.9, 13.667, 21.05], [-4.851, 13.656, 22.261], [-2.888, 11.712, 22.259], [-4.686, 11.66, 19.242], [-4.848, 15.614, 23.551], [-2.902, 17.565, 25.135], [-2.906, 17.563, 21.077], [-4.852, 17.554, 22.274], [-2.908, 15.618, 22.26], [-4.904, 15.448, 19.237], [0.977, 6.831, 16.206], [1.972, 3.892, 16.283], [-2.926, 8.763, 16.207], [-1.94, 5.844, 16.206], [-0.966, 2.944, 16.284], [-0.019, 0.008, 16.286], [-4.879, 4.852, 16.286], [-3.906, 1.951, 16.208], [0.978, 1.95, 16.416], [-5.864, 2.906, 16.358], [-2.92, 3.898, 16.336], [-1.964, 0.994, 16.355], [-4.871, 9.748, 16.335], [-3.878, 6.802, 16.354], [-0.974, 7.796, 16.315], [0.022, 4.891, 16.352], [-1.949, 0.975, 13.996], [2.924, 5.848, 13.996], [-5.848, 2.924, 13.996], [-0.975, 7.797, 13.996], [0.0, 4.873, 13.996], [0.975, 1.949, 13.996], [-3.898, 6.822, 13.996], [-2.924, 3.898, 13.996], [1.949, 3.898, 14.054], [-4.873, 4.873, 14.054], [-1.949, 5.848, 14.054], [-0.975, 2.924, 14.054], [0.0, 0.0, 14.054], [-2.924, 8.772, 14.054], [-3.898, 1.949, 14.054], [0.975, 6.822, 14.054], [-0.975, 2.924, 11.754], [0.0, 0.0, 11.754], [-4.873, 4.873, 11.754], [-3.898, 1.949, 11.754], [0.975, 6.822, 11.754], [1.949, 3.898, 11.754], [-2.924, 8.772, 11.754], [-1.949, 5.848, 11.754], [2.924, 5.848, 11.688], [-3.898, 6.822, 11.688], [-0.975, 7.797, 11.688], [0.0, 4.873, 11.688], [0.975, 1.949, 11.688], [-5.848, 2.924, 11.688], [-2.924, 3.898, 11.688], [-1.949, 0.975, 11.688], [0.0, 4.873, 9.416], [0.975, 1.949, 9.416], [-3.898, 6.822, 9.416], [-2.924, 3.898, 9.416], [-1.949, 0.975, 9.416], [2.924, 5.848, 9.416], [-5.848, 2.924, 9.416], [-0.975, 7.797, 9.416], [0.0, 0.0, 9.453], [-2.924, 8.772, 9.453], [-3.898, 1.949, 9.453], [0.975, 6.822, 9.453], [-5.848, 7.797, 9.453], [-4.873, 4.873, 9.453], [-1.949, 5.848, 9.453], [-0.975, 2.924, 9.453], [0.975, 6.822, 7.248], [1.949, 3.898, 7.248], [-2.924, 8.772, 7.248], [-1.949, 5.848, 7.248], [-0.975, 2.924, 7.248], [0.0, 0.0, 7.248], [-4.873, 4.873, 7.248], [-3.898, 1.949, 7.248], [0.975, 1.949, 7.0], [-5.848, 2.924, 7.0], [-2.924, 3.898, 7.0], [-1.949, 0.975, 7.0], [2.924, 5.848, 7.0], [-3.898, 6.822, 7.0], [-0.975, 7.797, 7.0], [0.0, 4.873, 7.0]]}, "structure_after_dft": {"cell_A": [[3.898, 7.797, 0.0], [-7.797, 3.898, 0.0], [0.0, 0.0, 32.135]], "symbols": ["Bi", "Br", "Bi", "O", "O", "Br", "Bi", "Br", "Bi", "O", "O", "Br", "Bi", "Br", "Bi", "O", "O", "Br", "Bi", "Br", "Bi", "O", "O", "Br", "Bi", "Br", "Bi", "O", "O", "Br", "Hf", "Hf", "Hf", "Hf", "Hf", "Hf", "Hf", "Hf", "N", "N", "N", "N", "N", "N", "N", "N", "Hf", "Hf", "Hf", "Hf", "Hf", "Hf", "Hf", "Hf", "N", "N", "N", "N", "N", "N", "N", "N", "Hf", "Hf", "Hf", "Hf", "Hf", "Hf", "Hf", "Hf", "N", "N", "N", "N", "N", "N", "N", "N", "Hf", "Hf", "Hf", "Hf", "Hf", "Hf", "Hf", "Hf", "N", "N", "N", "N", "N", "N", "N", "N", "Hf", "Hf", "Hf", "Hf", "Hf", "Hf", "Hf", "Hf", "N", "N", "N", "N", "N", "N", "N", "N"], "positions_A": [[-8.746, 11.716, 23.444], [-6.798, 13.658, 25.002], [-6.796, 13.654, 20.97], [-8.742, 13.674, 22.166], [-6.788, 11.712, 22.166], [-8.738, 11.721, 19.316], [-8.744, 15.619, 23.434], [-6.796, 17.571, 25.002], [-6.798, 17.576, 20.969], [-8.746, 17.581, 22.157], [-6.798, 15.616, 22.144], [-8.703, 15.758, 19.174], [-4.852, 7.82, 23.434], [-2.89, 9.765, 25.002], [-2.887, 9.767, 20.97], [-4.847, 9.766, 22.144], [-2.906, 7.822, 22.166], [-4.992, 7.864, 19.174], [-4.843, 11.714, 23.435], [-2.899, 13.665, 25.003], [-2.899, 13.666, 20.955], [-4.847, 13.648, 22.159], [-2.882, 11.716, 22.157], [-4.704, 11.666, 19.175], [-4.85, 15.61, 23.435], [-2.906, 17.565, 25.002], [-2.91, 17.563, 20.97], [-4.852, 17.556, 22.165], [-2.916, 15.614, 22.158], [-4.9, 15.471, 19.177], [0.976, 6.83, 16.224], [1.968, 3.895, 16.287], [-2.926, 8.764, 16.224], [-1.942, 5.846, 16.223], [-0.97, 2.942, 16.288], [-0.017, 0.004, 16.29], [-4.876, 4.855, 16.289], [-3.907, 1.95, 16.224], [0.975, 1.95, 16.404], [-5.864, 2.909, 16.35], [-2.923, 3.898, 16.338], [-1.964, 0.991, 16.349], [-4.873, 9.747, 16.338], [-3.883, 6.806, 16.347], [-0.976, 7.796, 16.293], [0.016, 4.889, 16.346], [-1.949, 0.975, 14.033], [2.924, 5.848, 14.033], [-5.848, 2.924, 14.033], [-0.975, 7.797, 14.033], [0.0, 4.873, 14.033], [0.975, 1.949, 14.033], [-3.898, 6.822, 14.033], [-2.924, 3.898, 14.033], [1.949, 3.898, 14.045], [-4.873, 4.873, 14.045], [-1.949, 5.848, 14.045], [-0.975, 2.924, 14.045], [0.0, 0.0, 14.045], [-2.924, 8.772, 14.045], [-3.898, 1.949, 14.045], [0.975, 6.822, 14.045], [-0.975, 2.924, 11.764], [0.0, 0.0, 11.764], [-4.873, 4.873, 11.764], [-3.898, 1.949, 11.764], [0.975, 6.822, 11.764], [1.949, 3.898, 11.764], [-2.924, 8.772, 11.764], [-1.949, 5.848, 11.764], [2.924, 5.848, 11.743], [-3.898, 6.822, 11.743], [-0.975, 7.797, 11.743], [0.0, 4.873, 11.743], [0.975, 1.949, 11.743], [-5.848, 2.924, 11.743], [-2.924, 3.898, 11.743], [-1.949, 0.975, 11.743], [0.0, 4.873, 9.456], [0.975, 1.949, 9.456], [-3.898, 6.822, 9.456], [-2.924, 3.898, 9.456], [-1.949, 0.975, 9.456], [2.924, 5.848, 9.456], [-5.848, 2.924, 9.456], [-0.975, 7.797, 9.456], [0.0, 0.0, 9.506], [-2.924, 8.772, 9.506], [-3.898, 1.949, 9.506], [0.975, 6.822, 9.506], [-5.848, 7.797, 9.506], [-4.873, 4.873, 9.506], [-1.949, 5.848, 9.506], [-0.975, 2.924, 9.506], [0.975, 6.822, 7.303], [1.949, 3.898, 7.303], [-2.924, 8.772, 7.303], [-1.949, 5.848, 7.303], [-0.975, 2.924, 7.303], [0.0, 0.0, 7.303], [-4.873, 4.873, 7.303], [-3.898, 1.949, 7.303], [0.975, 1.949, 7.062], [-5.848, 2.924, 7.062], [-2.924, 3.898, 7.062], [-1.949, 0.975, 7.062], [2.924, 5.848, 7.062], [-3.898, 6.822, 7.062], [-0.975, 7.797, 7.062], [0.0, 4.873, 7.062]]}}], "notes_on_the_results": {"notes": ["in the slab's own method the sheet's conduction edge lies at −0.81 eV from the Fermi level, so with 0.1 eV of smearing electrons enter that band and hold the Fermi level there; the electron barrier uses HSE06's edge with its spin–orbit shift, which lies at −0.18 eV from that one", "a negative electron barrier means that there is none, and its size is overstated, by up to 0.18 eV, since in the slab's own method, which has no spin–orbit coupling, that band begins to fill so much later", "the sheet is chemically bound, by over 1 J/m², so mixed states may lie in its gap, and the barriers only say where the free sheet's edges would lie"]}, "run_times": ["starting structure from the learned potential PET-MAD, 2 runs (94 to 110 atoms): 58 to 91 s each on 16 vCPUs (AMD EPYC).", "r²SCAN+rVV10 relaxation in our DFT code (94 atoms): 483 s on 16 vCPUs (AMD EPYC).", "r²SCAN+rVV10 single point in our DFT code, 2 runs (94 to 110 atoms): 192 to 313 s each on 60 vCPUs (AMD EPYC).", "r²SCAN+rVV10 single points on the whole and its two parts in our DFT code (94 atoms): 242 s on 16 vCPUs (AMD EPYC).", "r²SCAN+rVV10 relaxation in our DFT code (110 atoms): 508 s on 60 vCPUs (Intel Xeon).", "r²SCAN+rVV10 single points on the whole and its two parts in our DFT code (110 atoms): 386 s on 60 vCPUs (Intel Xeon).", "HSE06 run on the free sheet of BiOBr for its spin–orbit shifts, without the coupling, started from r²SCAN, in our DFT code (6 atoms): 557 s on 16 vCPUs (Intel Xeon).", "HSE06 run on the free sheet of BiOBr for its spin–orbit shifts, with the coupling, started from r²SCAN, in our DFT code (6 atoms): 3,389 s on 16 vCPUs (Intel Xeon)."]}